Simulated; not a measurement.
{"formula": "CdGa2SnAs4", "space_group": "I-42m", "property": "relaxed structure and formation energy", "method": {"name": "r²SCAN+rVV10", "program": "dft", "known_error": "On compounds with a large volume per atom in our tests, it missed measured formation enthalpies by 0.06 eV per atom and volumes by 1.7% on average. Its competing phases and elements may have used one too. Put on one zero, their energies agreed within 0.13 meV per atom in nine of ten, but about one magnetic run in fifty ended in another state."}, "notes": ["A learned potential took the relaxation's first steps, and DFT finished it. No distortion of lower symmetry was looked for, except any that an order of spins or orbitals brings, so the crystal may be unstable against one.", "The values with spin–orbit coupling rest on a further run, with no atom moved. All the others leave it out.", "The hull is built from a list of measured and predicted phases of these elements, in the same method. Most of those were relaxed by a learned potential and then loosely by DFT, which in a few left the potential's cell as it was.", "Our list of phases has no other structure of this formula, so none was compared.", "Its two gaps alone don't show whether spin–orbit coupling has inverted the bands.", "With spin–orbit coupling a gap in r²SCAN+rVV10 is usually too narrow, unless the bands are inverted, so it needn't be nearer the real one than the gap without."], "caution": "Some of these results are doubtful; see the notes after them.", "structure": {"cell": {"a": 5.852, "c": 11.732}, "sites": [["Cd", "2a", 0, 0, 0], ["Ga", "4d", 0, 0.5, 0.25], ["Sn", "2b", 0, 0, 0.5], ["As", "8i", 0.2502, 0.2502, 0.1346]], "relaxed_in": "r²SCAN+rVV10", "before_relaxation": {"source": "a calculated one from the Alexandria database", "space_group": "I-42m", "cell": {"a": 5.956, "c": 11.941}, "sites": [["Cd", "2a", 0, 0, 0], ["Ga", "4d", 0, 0.5, 0.25], ["Sn", "2b", 0, 0, 0.5], ["As", "8i", 0.25, 0.25, 0.1342]]}}, "values": {"formation_energy_eV_per_atom": -0.287, "energy_above_hull_meV_per_atom": 24, "cohesive_energy_eV_per_atom": 3.17, "band_gap_eV": 0.27, "gap_is_direct": true, "least_direct_gap_eV": 0.27, "density_g_per_cm3": 5.54, "volume_Å3_per_atom": 25.11, "magnetic_order": "none", "formation_energy_with_spin_orbit_eV_per_atom": -0.286, "band_gap_with_spin_orbit_eV": 0.17, "least_direct_gap_with_spin_orbit_eV": 0.17, "dimensions_of_bonding": 3, "is_polar": false, "nearest_neighbours_Å": {"Ga–As": 2.47, "Cd–As": 2.6, "Sn–As": 2.6}, "neighbours": {"Cd": "4 As at 2.60 Å [CdAs₄ tetrahedron, angles 105 to 112°]", "Ga": "4 As at 2.47 Å [GaAs₄ tetrahedron, angles 107 to 114°]", "Sn": "4 As at 2.60 Å [SnAs₄ tetrahedron, angles 105 to 112°]", "As": "2 Ga at 2.47 Å, 1 Sn at 2.60 Å and 1 Cd at 2.60 Å"}, "lowest_mixture_of_other_formulas": [{"formula": "GaAs", "space_group": "F-43m", "share_of_atoms": 0.5, "formation_energy_eV_per_atom": -0.441, "structure_is_from": "the Materials Project"}, {"formula": "CdSnAs2", "space_group": "I-42d", "share_of_atoms": 0.5, "formation_energy_eV_per_atom": -0.181, "structure_is_from": "the Materials Project"}], "energy_above_that_mixture_meV_per_atom": 24}, "notes_on_the_results": {"notes": ["With a gap as narrow as this crystal's, r²SCAN+rVV10 can put the wrong valley lowest, as it does in Ge.", "Through its 4 As, Cd shares corners with 8 Ga and 4 Sn. Through its 4 As, Ga shares corners with 4 Cd, 4 Ga (Ga–As–Ga 114°) and 4 Sn. Through its 4 As, Sn shares corners with 4 Cd and 8 Ga.", "The formation energy is relative to hcp Cd, α-Ga, grey Sn and grey As.", "No moments survive from a start with parallel spins.", "The band gap is direct, at Γ.", "In r²SCAN+rVV10, a gap as narrow as this crystal's is often half the real one, or less."]}, "run_times": {"relaxation_and_ground_state": ["The learned potential PET-MAD, first guess at the structure, which DFT may not use (8 atoms): 27 s on 4 vCPUs (AMD EPYC).", "r²SCAN+rVV10 single point, 6 runs (8 atoms): from 8 s (75 k-points, light settings) to 16 s (256 k-points) on 4 vCPUs (AMD EPYC), summing to 69 s.", "r²SCAN+rVV10 relaxation (8 atoms, 5×5×5 k-mesh, 4 steps): 18 s on 4 vCPUs (AMD EPYC).", "r²SCAN+rVV10 single point with band energies, 3 runs (8 atoms, 147 k-points): from 11 s (bands at 3 k-points) to 21 s (bands at 70 k-points) on 4 vCPUs (AMD EPYC), summing to 43 s.", "r²SCAN+rVV10+SOC single point with band energies, 2 runs (8 atoms, 75 k-points): 11 s (bands at 8 k-points) and 12 s (with a search for the band edges over many further k-points) on 16 vCPUs (AMD EPYC).", "Together these used 17 vCPU-minutes."]}}